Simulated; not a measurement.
{"formula": "K2HgZn3F12", "space_group": "C2/m", "property": "orbital make-up of the electronic states", "method": {"name": "r²SCAN, with Löwdin's projections of the states", "program": "our DFT code", "known_error": "In our tests on 61 crystals, our DFT code and VASP agreed within 0.05 eV on a centre and 1 point on a share nine times in ten, but another choice of orbitals often changes a share by 10 to 60% of itself, and typically moves a centre by 0.1 eV, or by 0.3 for an early metal's d and 0.7 for a metal's p."}, "notes": ["Our DFT code projects the states on free atoms' orbitals, made orthogonal by Löwdin's method, and our own script averages over energy, so counts and shares are approximate.", "A shell's centre is the mean energy of the middle 80% of its filled states, over all its element's atoms, and its marks are the means around their 10% and 90% points. Its count includes its share of the bonds, so a formally empty shell has one too.", "What a shell has below the lowest energy that is counted, as in the 2s bands of N, O and F, is left out, so its count can be short.", "In our tests against measurement (in arXiv:1505.05245 and arXiv:2007.11150), r²SCAN put the d states of Zn and Cd 1.6 to 3.2 eV too high.", "Energies are from the Fermi level, and states are counted down to −12 eV, or −17 for K 3p, Hg 5d and Zn 3d. A shell may have gaps between its marks, so its centre is a mean and needn't be a level. Weight in a distant band can pull a mark far out, and the centre too.", "Densities of states are of both spins, and are converged to about 5%, except beside narrow peaks and in dips. Those at the Fermi level are averaged over about 0.1 eV, so beside a steep edge they take in its tail.", "The empty d shell of K isn't projected on, though those of Ca, Sr and Ba are. So the other atoms' figures take in part of that weight, and can read up to about a fifth higher than they would beside one of those three.", "The rest of the states lies in shells that aren't named, such as most elements' outer s, or in no orbital, as between the atoms. Most metals' empty p shells aren't projected on, so their neighbours' counts and shares take in part of that weight.", "These states are calculated without spin–orbit coupling, which would split Hg 5d.", "The remaining notes are on the crystal's structure and ground state.", "Without a U, r²SCAN can turn an insulating oxide or halide with moments into a metal.", "r²SCAN can give a metal moments that are too large, or that the real one lacks, and can choose the wrong order."], "caution": "The crystal's structure or ground state is in some doubt; see the notes after the results.", "values": {"filled_shells": {"K 3p": {"electrons_per_atom": 6.0, "centre_eV": -11.01, "lower_mark_eV": -11.1, "upper_mark_eV": -11.0}, "Hg 5d": {"electrons_per_atom": 9.6, "centre_eV": -5.03, "lower_mark_eV": -6.3, "upper_mark_eV": -1.8}, "Zn 3d": {"electrons_per_atom": 9.8, "centre_eV": -3.88, "lower_mark_eV": -5.4, "upper_mark_eV": -1.3}, "F 2p": {"electrons_per_atom": 5.7, "centre_eV": -2.6, "lower_mark_eV": -5.2, "upper_mark_eV": -1.0}}, "states_at_the_fermi_level_per_eV_per_atom": 0.24, "mean_states_per_eV_per_atom_in_ranges_from_the_fermi_level": {"−1.5 to 0 eV": 0.63, "−0.3 to 0 eV": 0.26, "0 to 0.3 eV": 0.28, "0 to 1.5 eV": 0.074}, "shares_at_the_fermi_level_percent": {"F 2p": 65, "Zn 3d": 28, "Hg 5d": 6, "the rest": 1}, "states_at_the_fermi_level_per_eV_per_atom_of_its_element": {"Hg 5d": 0.27, "Zn 3d": 0.41, "F 2p": 0.24}}, "structure": {"cell": {"a": 12.768, "b": 7.258, "c": 7.372, "beta": 125.19}, "sites": [["K", "4i", 0.4354, 0, 0.6952], ["Hg", "2a", 0, 0, 0], ["Zn", "2c", 0, 0, 0.5], ["Zn", "4e", 0.25, 0.25, 0], ["F", "4i", 0.0912, 0, 0.3382], ["F", "4i", 0.2872, 0, 0.1059], ["F", "8j", 0.1144, 0.1922, 0.6865], ["F", "8j", 0.1158, 0.2618, 0.0547]], "relaxed_in": "r²SCAN", "starting_structure": "a calculated one from the Alexandria database"}, "ground_state": {"method": "r²SCAN", "program": "our DFT code", "energy_above_hull_meV_per_atom": 47, "magnetic_order": "ferromagnetic", "kind_of_order_is_decided_in_this_method": false}, "notes_on_the_results": {"notes": ["Within 1.5 eV of the Fermi level the density of states, per eV and atom and averaged over about 0.1 eV, is highest (1.25) at the lower end of that range. Within 1.5 eV of the Fermi level it is lowest (0.000) at the upper end of that range.", "The remaining notes are on the crystal's structure and ground state.", "The crystal's relaxation began in space group R-3m with 18 atoms in the primitive cell, and didn't keep that symmetry.", "The magnetic order is undecided, since the lowest states are too close to rank with confidence.", "The ground state's Fermi level lies about 0.5 eV below a gap of about 3.6 eV, with 2 holes between them for every 18 atoms."]}, "run_times": {"this_property": ["Our DFT code, r²SCAN single point with density of states (72 atoms, 6×6×6 k-mesh, 11×11×11 k-mesh for the density of states, spin-polarised): 47 min on 32 vCPUs (Intel Xeon)."]}}